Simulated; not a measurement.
{"formula": "Mn3Pt12Al", "space_group": "P4/mmm", "property": "relaxed structure and formation energy", "method": {"name": "r²SCAN", "program": "our DFT code", "known_error": "On magnetic metals in our tests, it missed measured formation enthalpies by 0.08 eV per atom and volumes by 2% on average. Its competing phases and elements may have used any of our builds. Put on one zero, their energies agreed within 0.13 meV per atom in nine of ten, but about one magnetic run in fifty ended in another state."}, "notes": ["A learned potential took the relaxation's first steps, and DFT finished it. No distortion of lower symmetry was looked for, except any that an order of spins or orbitals brings, so the crystal may be unstable against one.", "The values with spin–orbit coupling rest on a further run, with no atom moved and the spins started along c. All the others leave it out. In our tests on six compounds, our DFT code and VASP differed by 0.01 eV per atom on average in the coupling's effect on the formation energy.", "The hull is built from a list of measured and predicted phases of these elements, in the same method. Most of those were relaxed by a learned potential and then loosely by DFT, which in a few left the potential's cell as it was.", "In our tests the cohesive energies of 22 transition metals missed by 0.4 eV per atom on average, and a compound carries its elements' errors in proportion.", "The states at the Fermi level are averaged over about 0.1 eV.", "A label such as Mn1 counts that element's sites, in the structure's order.", "The formation energy is relative to antiferromagnetic δ-Mn (lower in r²SCAN than its usual form), fcc Pt and fcc Al.", "Our list of phases has no other structure of this formula, so none was compared.", "r²SCAN can give a metal moments that are too large, or that the real one lacks, and can choose the wrong order."], "values": {"formation_energy_eV_per_atom": -0.565, "energy_above_hull_meV_per_atom": 5, "cohesive_energy_eV_per_atom": 5.65, "band_gap_eV": 0.0, "states_at_fermi_level_per_eV_per_atom": 0.73, "unenhanced_sommerfeld_coefficient_mJ_per_K2_per_mol_of_atoms": 1.73, "density_g_per_cm3": 17.66, "volume_Å3_per_atom": 14.88, "magnetic_order": "ferromagnetic", "kind_of_order_is_decided_in_this_method": true, "net_moment_μB_per_formula_unit": 13.81, "formation_energy_with_spin_orbit_eV_per_atom": -0.541, "band_gap_with_spin_orbit_eV": 0.0, "states_at_fermi_level_with_spin_orbit_per_eV_per_atom": 0.75, "dimensions_of_bonding": 3, "is_polar": false, "nearest_neighbours_Å": {"Pt–Al": 2.74, "Pt–Pt": 2.74, "Mn–Pt": 2.76}, "neighbours": {"Mn1 and Mn2": "12 Pt at 2.76 to 2.77 Å [cuboctahedron]", "Pt1, Pt3 and Pt4": "4 Mn at 2.76 Å and 8 Pt at 2.76 to 2.77 Å [cuboctahedron]", "Pt2": "8 Pt at 2.74 Å and 4 Al at 2.76 Å [cuboctahedron]", "Pt5": "8 Pt (2 at 2.74, 4 at 2.76 and 2 at 2.77 Å), 2 Al at 2.74 Å and 2 Mn at 2.77 Å [cuboctahedron]", "Al": "12 Pt (8 at 2.74 and 4 at 2.76 Å) [cuboctahedron]"}, "shortest_distances_of_other_pairs_Å": {"Mn–Al": 3.89, "Mn–Mn": 3.91, "Al–Al": 3.91}, "lowest_mixture_of_other_formulas": [{"formula": "MnPt3", "space_group": "Pm-3m", "share_of_atoms": 0.75, "formation_energy_eV_per_atom": -0.515, "structure_is_from": "the Materials Project"}, {"formula": "Pt3Al", "space_group": "P4/mbm", "share_of_atoms": 0.25, "formation_energy_eV_per_atom": -0.736, "structure_is_from": "the Materials Project"}], "energy_above_that_mixture_meV_per_atom": 5}, "structure": {"cell": {"a": 3.906, "c": 15.606}, "sites": [["Mn", "1a", 0, 0, 0], ["Mn", "2g", 0, 0, 0.2506], ["Pt", "1c", 0.5, 0.5, 0], ["Pt", "1d", 0.5, 0.5, 0.5], ["Pt", "2h", 0.5, 0.5, 0.2513], ["Pt", "4i", 0, 0.5, 0.1254], ["Pt", "4i", 0, 0.5, 0.3769], ["Al", "1b", 0, 0, 0.5]], "relaxed_in": "r²SCAN", "before_relaxation": {"source": "a calculated one from the Alexandria database", "space_group": "P4/mmm", "cell": {"a": 3.931, "c": 15.682}, "sites": [["Mn", "1a", 0, 0, 0], ["Mn", "2g", 0, 0, 0.2506], ["Pt", "1c", 0.5, 0.5, 0], ["Pt", "1d", 0.5, 0.5, 0.5], ["Pt", "2h", 0.5, 0.5, 0.2509], ["Pt", "4i", 0, 0.5, 0.1252], ["Pt", "4i", 0, 0.5, 0.3761], ["Al", "1b", 0, 0, 0.5]]}}, "notes_on_the_results": {"notes": ["The relaxed crystal is itself among the listed phases, one from Alexandria."]}, "run_times": {"relaxation_and_ground_state": ["The learned potential PET-OMat, first guess at the structure, which DFT may not use (16 atoms): 8 s on 4 vCPUs (AMD EPYC).", "Our DFT code, r²SCAN single point, 3 runs (16 atoms, spin-polarised): from 12 s (32 k-points) to 26 s (200 k-points, light settings) on 4 vCPUs (AMD EPYC), summing to 60 s.", "Our DFT code, r²SCAN single point, 18 runs (spin-polarised): from 11 s (16 atoms, 243 k-points, light settings) to 2.0 min (64 atoms, 64 k-points, light settings) on 16 vCPUs, summing to 11 min.", "Our DFT code, r²SCAN relaxation (16 atoms, 196 k-points, spin-polarised, 5 steps): 17 s on 16 vCPUs (AMD EPYC).", "Our DFT code, r²SCAN single point with band energies (16 atoms, 1,152 k-points, bands at 111 k-points, spin-polarised): 55 s on 16 vCPUs (AMD EPYC).", "Our DFT code, r²SCAN single point with density of states (16 atoms, 98 k-points, 784-point k-mesh for the density of states, spin-polarised): 23 s on 16 vCPUs (AMD EPYC).", "Our DFT code, r²SCAN+SOC single point with density of states (16 atoms, 98 k-points, 784-point k-mesh for the density of states): 82 s on 16 vCPUs (AMD EPYC).", "Together these used 3.7 vCPU-hours."]}}